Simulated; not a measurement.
{"formula": "BeZnSi2As4", "space_group": "I-4", "property": "phonon spectrum", "method": {"name": "harmonic phonons by finite displacements in r²SCAN", "program": "The DFT code for the forces and phonopy 4.13 for the interpolation, with our own scripts for the force constants and sums", "known_error": "In our tests of r²SCAN on insulators without moments, the highest optical frequency at Γ, without any longitudinal shift, was typically 1.3% from the measured one (91 crystals) and the entropy at 298 K 1.2% (62), with nine in ten within about 6 and 4%, but one soft polar mode was 30% too low."}, "notes": ["The force constants are from frozen waves at 4 distinct wavevectors, on a superlattice that is at least 10 Å across.", "The LO–TO splitting is from Born charges and ε∞ found by perturbation theory with r²SCAN.", "The optical frequencies at Γ are without the shift of the longitudinal modes.", "The sums over the modes are given whether or not the crystal survives to each temperature, and leave out anharmonicity and thermal expansion.", "An instability between the calculated wavevectors could be missed, as could a weak one to a uniform strain.", "The Debye temperature is that of a Debye spectrum with the same mean frequency, and can lie far from the usual one, which rests on the sound waves.", "The dispersion's lines are in the reciprocal axes of the conventional cell, and run from Γ up to the wave that doubles the primitive cell. A point with * is interpolated, which is least sure for the lowest branches, and can make a real mode imaginary. At ζ = 0 the longitudinal modes have their shift for that direction.", "Wavevectors q are in the reciprocal axes of the conventional cell.", "The remaining notes are on the crystal's structure and ground state.", "The gap in r²SCAN is typically 20 to 30% too narrow, by our tests."], "structure": {"cell": {"a": 5.464, "c": 10.814}, "sites": [["Be", "2a", 0, 0, 0], ["Zn", "2c", 0, 0.5, 0.25], ["Si", "2b", 0, 0, 0.5], ["Si", "2d", 0, 0.5, 0.75], ["As", "8g", 0.2374, 0.248, 0.8802]], "relaxed_in": "r²SCAN", "starting_structure": "a calculated one from the Open Quantum Materials Database"}, "values": {"has_imaginary_modes": false, "highest_frequency_cm-1": 515, "optical_frequencies_at_gamma_cm-1": [102, 102, 122, 150, 150, 166, 198, 209, 230, 231, 231, 255, 364, 379, 379, 400, 400, 406, 476, 476, 509], "highest_longitudinal_frequency_at_gamma_cm-1": 515, "frequencies_at_zone_boundary_cm-1": {"q = (1/2, 1/2, 0)": [73, 78, 81, 88, 92, 105, 134, 141, 185, 191, 221, 227, 232, 236, 253, 379, 389, 396, 397, 410, 410, 475, 487, 502], "q = (0, 0, 1)": [79, 79, 94, 100, 100, 116, 116, 130, 155, 165, 225, 234, 234, 236, 251, 368, 377, 377, 411, 411, 413, 494, 494, 514], "q = (1/2, 0, 1/2)": [84, 92, 100, 106, 120, 131, 148, 152, 161, 174, 190, 211, 232, 246, 248, 364, 379, 392, 393, 402, 412, 475, 479, 485]}, "dispersion_cm-1": {"(ζ, 0, 0)": {"ζ = 0": [0, 0, 0, 102, 102, 122, 150, 150, 166, 198, 209, 230, 231, 233, 255, 364, 379, 380, 400, 406, 407, 476, 487, 509], "ζ = 1/4*": [51, 58, 76, 104, 110, 123, 136, 150, 168, 193, 201, 221, 232, 241, 251, 363, 380, 384, 399, 401, 409, 476, 486, 493], "ζ = 1/2*": [84, 93, 97, 106, 127, 131, 142, 151, 159, 181, 188, 208, 232, 246, 249, 364, 380, 392, 394, 402, 412, 475, 479, 485], "ζ = 3/4*": [86, 88, 96, 110, 114, 121, 126, 135, 161, 172, 208, 215, 233, 248, 249, 366, 378, 383, 403, 411, 414, 485, 490, 497], "ζ = 1": [79, 79, 94, 100, 100, 116, 116, 130, 155, 165, 225, 234, 234, 236, 251, 368, 377, 377, 411, 411, 413, 494, 494, 514]}, "(ζ, ζ, 0)": {"ζ = 0": [0, 0, 0, 102, 102, 122, 150, 150, 166, 198, 209, 230, 231, 233, 255, 364, 379, 380, 400, 406, 407, 476, 487, 509], "ζ = 1/8*": [32, 40, 60, 102, 108, 122, 140, 149, 168, 197, 205, 225, 232, 238, 253, 363, 380, 381, 401, 403, 408, 476, 486, 501], "ζ = 1/4*": [59, 77, 95, 98, 112, 120, 124, 144, 160, 200, 209, 218, 233, 243, 249, 367, 382, 387, 399, 405, 408, 479, 482, 490], "ζ = 3/8*": [77, 83, 88, 90, 108, 110, 118, 146, 170, 199, 218, 219, 235, 240, 250, 375, 386, 393, 400, 405, 410, 477, 485, 496], "ζ = 1/2": [73, 78, 81, 88, 92, 105, 134, 141, 185, 191, 221, 227, 232, 236, 253, 379, 389, 396, 397, 410, 410, 475, 487, 502]}, "(0, 0, ζ)": {"ζ = 0": [0, 0, 0, 102, 102, 123, 150, 150, 166, 198, 209, 230, 231, 231, 259, 368, 379, 379, 400, 400, 412, 476, 476, 515], "ζ = 1/4*": [25, 25, 42, 102, 102, 119, 145, 145, 159, 203, 212, 225, 231, 231, 259, 368, 378, 378, 404, 404, 413, 478, 478, 515], "ζ = 1/2*": [49, 49, 80, 102, 102, 114, 135, 135, 146, 207, 216, 221, 233, 233, 258, 368, 376, 376, 409, 409, 413, 484, 484, 515], "ζ = 3/4*": [70, 70, 95, 101, 101, 123, 123, 128, 135, 188, 222, 230, 234, 234, 254, 368, 376, 376, 411, 411, 413, 491, 491, 514], "ζ = 1": [79, 79, 94, 100, 100, 116, 116, 130, 155, 165, 225, 234, 234, 236, 251, 368, 377, 377, 411, 411, 413, 494, 494, 514]}}, "density_of_states": {"bin_width_cm-1": 40, "percent_of_modes": [0, 5, 17, 12, 8, 13, 7, 0, 0, 15, 10, 3, 9]}, "mean_frequency_cm-1": 257, "mean_frequency_by_element_cm-1": {"Be": 459, "Zn": 163, "Si": 346, "As": 185}, "debye_temperature_of_the_mean_frequency_K": 493, "widest_gap_cm-1": 104, "branch_groups": [{"branches": 15, "range_cm-1": [0, 259], "kinetic_energy_percent": {"As": 72, "Zn": 20}}, {"branches": 6, "range_cm-1": [363, 415], "kinetic_energy_percent": {"Si": 80, "As": 18}}, {"branches": 3, "range_cm-1": [475, 515], "kinetic_energy_percent": {"Be": 90}}], "zero_point_energy_meV_per_atom": 47.8, "vibrational_free_energy_meV_per_atom": {"50 K": 47, "100 K": 45, "200 K": 32, "298 K": 9, "600 K": -99, "1000 K": -301}, "vibrational_entropy_J_per_K_mol_atoms": {"50 K": 2.1, "100 K": 7.5, "200 K": 17.9, "298 K": 25.9, "600 K": 41.9, "1000 K": 54.3}, "isochoric_heat_capacity_J_per_K_mol_atoms": {"50 K": 4.8, "100 K": 11.2, "200 K": 18.4, "298 K": 21.4, "600 K": 24.0, "1000 K": 24.6}, "isochoric_specific_heat_at_298_K_J_per_g_K": 0.399, "mean_on_site_force_constant_N_per_m": {"Be": 116, "Zn": 123, "Si": 217, "As": 190}, "rms_displacement_along_one_axis_at_298_K_Å": {"Be": 0.096, "Zn": 0.094, "Si": 0.079, "As": 0.079}, "rms_displacement_along_one_axis_at_0_K_Å": {"Be": 0.068, "Zn": 0.045, "Si": 0.047, "As": 0.039}, "rms_displacement_by_axis_at_298_K_Å": {"Be": {"c": 0.096, "perpendicular to c": 0.096}, "Zn": {"c": 0.095, "perpendicular to c": 0.094}, "Si": {"c": 0.078, "perpendicular to c": 0.08}, "As": {"c": 0.079, "perpendicular to c": 0.079}}}, "ground_state": {"method": "r²SCAN", "program": "dft", "energy_above_hull_meV_per_atom": 10, "magnetic_order": "none"}, "notes_on_the_results": {"notes": ["The zone's boundary is listed only where a wave doubles the cell. The softest mode there has 54% of its kinetic energy on As and 39% on Zn, and moves the atoms mostly perpendicular to c. Zn moves furthest."]}, "run_times": {"this_property": ["r²SCAN single point, 15 runs (8 atoms, 128 k-points): 14 to 26 s each on 4 vCPUs (AMD EPYC), summing to 5.3 min.", "r²SCAN single point, 44 runs (16 atoms, 64 k-points): 12 to 27 s each on 16 vCPUs (AMD EPYC), summing to 12 min.", "r²SCAN DFPT permittivity and Born charges with their ground state (8 atoms, 128 k-points, 432-point k-mesh for the density and further k-points of its own for the field's response): 45 s on 16 vCPUs (AMD EPYC).", "phonopy, phonon spectrum and thermal properties from given force constants (8 atoms): 4 s on 4 vCPUs (AMD EPYC).", "phonopy, phonon density of states from given force constants (8 atoms): 3 s on 4 vCPUs (AMD EPYC).", "phonopy, phonon dispersion from given force constants (8 atoms): 2 s on 4 vCPUs (AMD EPYC).", "Together these used 3.7 vCPU-hours."]}}